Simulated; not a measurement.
{"formula": "BaGaH5", "space_group": "P2_1", "property": "spin–orbit splittings at the band edges", "method": {"name": "r²SCAN with spin–orbit coupling", "program": "dft", "known_error": "In our tests on 11 semiconductors with no atom heavier than tellurium, r²SCAN's split-off energies were typically 5% under the measured ones (in Carrier and Wei, arXiv:cond-mat/0403409), while its gaps are usually too narrow, and its spin splittings have had only one test against measurement (Sakano et al., arXiv:1205.3005)."}, "notes": ["The bands, and so the gap, were made self-consistent with spin–orbit coupling, with no atom moved.", "Coordinates of k are in the reciprocal axes of the conventional cell.", "The remaining notes are on the crystal's structure and ground state.", "The gap in r²SCAN is typically 20 to 30% too narrow, by our tests."], "values": {"r²SCAN_gap_without_the_coupling_eV": 3.59, "r²SCAN_gap_with_the_coupling_eV": 3.59, "valence_top_at": "zone-boundary point k = (0, 0, 0.5)", "conduction_bottom_at": "near k = (0, 0.12, 0)", "valence_spin_splitting_meV": 0, "valence_spin_splitting_coefficient_α_eV_Å": 0.08, "conduction_spin_splitting_meV": 0}, "structure": {"cell": {"a": 4.991, "b": 4.564, "c": 8.623, "beta": 90.03}, "sites": [["Ba", "2a", 0.2491, 0, 0.3375], ["Ga", "2a", 0.2514, 0.0892, 0.8586], ["H", "2a", -0.0037, 0.9839, 0.7627], ["H", "2a", 0.2477, 0.9724, 0.0283], ["H", "2a", 0.2507, 0.4965, 0.5162], ["H", "2a", 0.2513, 0.4359, 0.8415], ["H", "2a", 0.4894, 0.4842, 0.2333]], "relaxed_in": "r²SCAN", "starting_structure": "a calculated one from the Materials Project"}, "ground_state": {"method": "r²SCAN", "program": "dft", "energy_above_hull_meV_per_atom": 0, "magnetic_order": "none"}, "notes_on_the_results": {"notes": ["Without the coupling, neither edge is a threefold level that lies clear of the other bands, so no split-off energy is given.", "Spins at the valence edge: the band's two branches lie within 1 meV of each other. Near the zone-boundary point k = (0, 0, 0.5) they part by 2αk, with a linear coefficient α of 0.08 eV Å along [0 0 1] and next to nothing across it. The spins keep mostly to one axis, along [1 0 0]. Their component along it makes up 100% of their squared length, with each direction of k weighted by its splitting squared. Rashba's pattern makes up 55% of the spins' squared length, with the same weights.", "Spins at the conduction edge: the band's two branches lie within 1 meV of each other. The edge lies 0.172 Å⁻¹ from Γ, where time reversal makes them meet, and 87 meV lower than the band there. That is more than the splitting, so the edge has been moved by something else, and no linear coefficient describes it.", "The remaining notes are on the crystal's structure and ground state.", "The crystal's structure is within 0.1 Å of space group Pmn2_1."]}, "run_times": {"this_property": ["r²SCAN+SOC single point with band energies (14 atoms, 48 k-points, with a search for the band edges over many further k-points): 29 s on 16 vCPUs (AMD EPYC)."]}}